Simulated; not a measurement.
{"formula": "CsNaMnCl4", "space_group": "P2_1/m", "property": "effective masses", "method": {"name": "r²SCAN+U+rVV10 without spin–orbit coupling or phonons, as the bare bands' conductivity masses, averaged over each edge's carriers at 300 K", "program": "The DFT code and BoltzTraP2 26.3.1", "known_error": "We have no test on magnets, whose masses depend strongly on the functional and the U."}, "notes": ["A carrier's mass is the harmonic mean over directions.", "The distance to the next band is the least at one k-point, among the states within 0.1 eV of the edge.", "The moments are held in their order, which a real crystal may have lost at 300 K. Another order, even of nearly the same energy, can halve or double a heavy mass.", "Values are capped at 50 mₑ. A heavier mass is only rough, and the interpolation's noise can make it far too light.", "These masses can depend strongly on the U, and with the same U two codes differed by a quarter in one of our tests. Real carriers in such a crystal may hop as small polarons, which are left out.", "Coordinates of k are in the reciprocal axes of the conventional cell.", "The remaining notes are on the crystal's structure and ground state.", "In our tests on five chlorides and bromides, the gap in r²SCAN with a U was up to 1.5 eV too narrow.", "r²SCAN+U+rVV10 can choose the wrong magnetic order, or give one to a crystal that really has none."], "structure": {"cell": {"a": 6.64, "b": 7.047, "c": 9.236, "beta": 108.45}, "sites": [["Cs", "2e", 0.2557, 0.25, 0.4431], ["Na", "2e", 0.3046, 0.25, 0.9624], ["Mn", "2e", 0.7269, 0.25, 0.8313], ["Cl", "2e", 0.8814, 0.25, 0.6347], ["Cl", "2e", 0.974, 0.25, 0.0748], ["Cl", "4f", 0.4777, -0.0022, 0.7933]], "relaxed_in": "r²SCAN+U+rVV10 (U = 1.7 eV on Mn)", "starting_structure": "a calculated one from the Alexandria database"}, "values": {"electron_mass_mₑ": 0.58, "electron_masses_by_direction_mₑ": {"along b": 0.53, "normal to the bc plane": 0.56, "along c": 0.67}, "electron_density_of_states_mass_mₑ": 0.54, "effective_density_of_conduction_states_at_300_K_per_cm3": 1e+19, "conduction_bottom_at": "Γ", "distance_to_the_next_conduction_band_of_its_spin_eV": 0.19, "hole_mass_mₑ": 2.5, "hole_masses_by_direction_mₑ": {"along b": 0.85, "along a": "over 50", "normal to the ab plane": "over 50"}, "hole_density_of_states_mass_mₑ": 7.8, "effective_density_of_valence_states_at_300_K_per_cm3": 5.5e+20, "valence_top_at": "zone-boundary point k = (0.5, 0, −0.5)", "distance_to_the_next_valence_band_of_its_spin_eV": 0.23}, "ground_state": {"method": "r²SCAN+U+rVV10", "program": "dft", "energy_above_hull_meV_per_atom": 90, "magnetic_order": "antiferromagnetic"}, "notes_on_the_results": {"notes": ["Holes, whose edge lies at the zone-boundary point k = (0.5, 0, −0.5): 0.85 mₑ along b, 170 along a and 5700 normal to the ab plane, with a harmonic mean of 2.54. Their density-of-states mass, with all bands and valleys, is 7.84 mₑ. At the edge's own wavevector, the next band of its spin lies 0.37 eV lower. Among the states within 0.1 eV of the edge, that vertical distance falls to about 0.23 eV."]}, "run_times": {"this_property": ["r²SCAN+U+rVV10 single point with band energies, 5 runs (14 atoms, 96 k-points, spin-polarised): from 49 s (bands at 48 k-points) to 1.9 min (bands at 320 k-points) on 16 vCPUs (Intel Xeon), summing to 7.2 min.", "BoltzTraP2, band interpolation and Boltzmann transport (14 atoms, 16 bands, 558 irreducible k-points): 12 s on 4 vCPUs (AMD EPYC).", "Together these used 1.9 vCPU-hours."]}}